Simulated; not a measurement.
{"formula": "NiPt5Se12", "space_group": "C2/m", "property": "band gap", "method": {"name": "HSE06, without phonons or spin–orbit coupling, but for the values that name the coupling", "program": "dft", "known_error": "In our tests on eight compounds of Cr, Fe, Co or Ni without moments, HSE06's gap was always wider than the measured one, by 0.5 to 2.3 eV, about as much as it lay above plain r²SCAN's."}, "notes": ["Whether the gap is direct is left open, since the calculated cell is nearly 3 copies of a smaller one, whose bands it folds together.", "The change that spin–orbit coupling makes to the gap is from HSE06 made self-consistent with it."], "caution": "Some of these results are doubtful; see the notes after them.", "values": {"band_gap_eV": 0.13, "gap_type": null, "least_direct_gap_eV": null, "band_gap_with_spin_orbit_eV": 0.11}, "structure": {"cell": {"a": 6.367, "b": 11.029, "c": 11.198, "beta": 100.89}, "sites": [["Ni", "2a", 0, 0, 0], ["Pt", "2d", 0, 0.5, 0.5], ["Pt", "4g", 0, 0.3334, 0], ["Pt", "4h", 0, 0.1667, 0.5], ["Se", "4i", 0.1266, 0, 0.3797], ["Se", "4i", 0.2828, 0, 0.8841], ["Se", "8j", 0.1993, 0.1607, 0.116], ["Se", "8j", 0.1265, 0.3334, 0.3788]], "relaxed_in": "r²SCAN+rVV10", "starting_structure": "a calculated one from the Alexandria database"}, "ground_state": {"method": "r²SCAN+rVV10", "program": "dft", "energy_above_hull_meV_per_atom": 13, "band_gap_eV": 0.0, "band_gap_with_spin_orbit_eV": 0.0, "magnetic_order": "none"}, "notes_on_the_results": {"notes": ["In so narrow a gap the coupling may have inverted the bands, which this calculation doesn't check.", "The remaining notes are on the crystal's structure and ground state.", "The ground state's bands, in r²SCAN+rVV10, touch or overlap only slightly, and that functional can close a real gap."]}, "run_times": {"this_property": ["HSE06 single point with band energies, 14 runs (18 atoms): from 32 s (12 k-points, bands at 5 k-points) to 79 s (45 k-points, bands at 8 k-points) on 16 vCPUs (AMD EPYC), summing to 12 min.", "HSE06 single point, 3 runs (18 atoms): from 19 s (12 k-points) to 53 s (45 k-points) on 16 vCPUs (AMD EPYC), summing to 1.7 min.", "HSE06+SOC single point with band energies, 3 runs (18 atoms, 24 k-points): from 8.5 min (bands at 2 k-points) to 17 min (bands at 12 k-points) on 16 vCPUs (AMD EPYC), summing to 37 min.", "Together these used 13 vCPU-hours."]}}